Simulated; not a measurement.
{"formula": "KAcPdO3", "space_group": "C2/m", "property": "spin–orbit splittings at the band edges", "method": {"name": "r²SCAN with spin–orbit coupling", "program": "dft", "known_error": "In our tests on 11 semiconductors with no atom heavier than tellurium, r²SCAN's split-off energies were typically 5% under the measured ones (in Carrier and Wei, arXiv:cond-mat/0403409), while its gaps are usually too narrow, and its spin splittings have had only one test against measurement (Sakano et al., arXiv:1205.3005)."}, "notes": ["The bands, and so the gap, were made self-consistent with spin–orbit coupling, with no atom moved.", "The crystal has an inversion, which with time reversal keeps every level twofold, so no band's spins are split.", "Coordinates of k are in the reciprocal axes of the conventional cell."], "caution": "The crystal's structure or ground state is in some doubt; see the notes after the results.", "values": {"r²SCAN_gap_without_the_coupling_eV": 0.54, "r²SCAN_gap_with_the_coupling_eV": 0.55, "valence_top_at": "near k = (0, 0.48, 0)", "conduction_bottom_at": "zone-boundary point k = (1, 0, 0)", "valence_spin_splitting_meV": 0, "valence_spin_splitting_coefficient_α_eV_Å": 0, "conduction_spin_splitting_meV": 0, "conduction_spin_splitting_coefficient_α_eV_Å": 0}, "structure": {"cell": {"a": 13.8, "b": 4.041, "c": 7.56, "beta": 106.54}, "sites": [["K", "4i", 0.1392, 0, 0.0664], ["Pd", "4i", 0.494, 0, 0.7332], ["Ac", "4i", 0.1507, 0, 0.5898], ["O", "4i", 0.0065, 0, 0.2976], ["O", "4i", 0.3375, 0, 0.6395], ["O", "4i", 0.3511, 0, 0.2023]], "relaxed_in": "r²SCAN", "starting_structure": "a calculated one from the Alexandria database"}, "ground_state": {"method": "r²SCAN", "program": "dft", "energy_above_hull_meV_per_atom": 0, "magnetic_order": "none"}, "notes_on_the_results": {"notes": ["Without the coupling, neither edge is a threefold level that lies clear of the other bands, so no split-off energy is given.", "The remaining notes are on the crystal's structure and ground state.", "In our tests on compounds of Rh, Ir, Pd, Pt or Au with oxygen or a halogen, so narrow a gap in r²SCAN was typically 45 to 65% narrower than HSE06's, which may itself be too wide."]}, "run_times": {"this_property": ["r²SCAN+SOC single point with band energies (12 atoms, 80 k-points, with a search for the band edges over many further k-points): 9.1 min on 16 vCPUs (Intel Xeon)."]}}